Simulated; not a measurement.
{"formula": "TlInAl2Br8", "space_group": "R-3", "property": "spin–orbit splittings at the band edges", "method": {"name": "r²SCAN with spin–orbit coupling", "program": "dft", "known_error": "In our tests on 11 semiconductors with no atom heavier than tellurium, r²SCAN's split-off energies were typically 5% under the measured ones (in Carrier and Wei, arXiv:cond-mat/0403409), while its gaps are usually too narrow, and its spin splittings have had only one test against measurement (Sakano et al., arXiv:1205.3005)."}, "notes": ["The bands, and so the gap, were made self-consistent with spin–orbit coupling, with no atom moved.", "The crystal has an inversion, which with time reversal keeps every level twofold, so no band's spins are split.", "Coordinates of k are in the reciprocal axes of the conventional cell.", "The remaining notes are on the crystal's structure and ground state.", "Without spin–orbit coupling, the gap in r²SCAN+rVV10 of a halide of Tl or Pb is typically about 10% too narrow.", "With spin–orbit coupling a gap in r²SCAN+rVV10 is usually too narrow, so it needn't be nearer the real one than the gap without."], "values": {"r²SCAN_gap_without_the_coupling_eV": 3.89, "r²SCAN_gap_with_the_coupling_eV": 3.45, "valence_top_at": "near k = (0.04, 0.12, 0.04)", "conduction_bottom_at": "Γ", "valence_spin_splitting_meV": 0, "valence_spin_splitting_coefficient_α_eV_Å": 0, "conduction_spin_splitting_meV": 0, "conduction_spin_splitting_coefficient_α_eV_Å": 0}, "structure": {"cell": {"a": 6.988, "c": 28.116}, "sites": [["Tl", "3a", 0, 0, 0], ["In", "3b", 0, 0, 0.5], ["Al", "6c", 0, 0, 0.2594], ["Br", "6c", 0, 0, 0.3409], ["Br", "18f", -0.0066, 0.3953, 0.4351]], "relaxed_in": "r²SCAN+rVV10", "starting_structure": "a calculated one from the Alexandria database"}, "ground_state": {"method": "r²SCAN+rVV10", "program": "dft", "energy_above_hull_meV_per_atom": 15, "magnetic_order": "none"}, "notes_on_the_results": {"notes": ["Without the coupling, neither edge is a threefold level that lies clear of the other bands, so no split-off energy is given."]}, "run_times": {"this_property": ["r²SCAN single point, 2 runs (12 atoms): 6 s (25 k-points) and 7 s (108 k-points) on 4 vCPUs.", "r²SCAN single point with band energies (12 atoms, 25 k-points, bands at 52 k-points): 8 s on 16 vCPUs (Intel Xeon).", "r²SCAN single point with band energies, 2 runs (12 atoms, 25 k-points): 7 s (bands at 30 k-points) and 8 s (bands at 34 k-points) on 4 vCPUs (AMD EPYC).", "r²SCAN+SOC single point with band energies (12 atoms, 25 k-points, with a search for the band edges over many further k-points): 17 s on 16 vCPUs (Intel Xeon).", "Together these used 8.5 vCPU-minutes."]}}